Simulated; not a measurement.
{"formula": "Rb2Sb2Se3S", "space_group": "P1", "property": "point defect", "of": {"defect": "Te on Sb's site", "site": ["Sb", "1a", 0.5668, 0.44, 0.9929]}, "method": {"name": "DD-RSH-CAM supercell at one k-point, with the atoms held where r²SCAN+rVV10 left them after a search in PBEsol, and corrected for its size", "program": "VASP 6.6.1, with our DFT code for the band gap and the permittivities, and pydefect 0.10.1 for the correction", "known_error": "Seventeen donors' levels were 0.19 eV from measured ones on average, but the six deeper than 0.1 eV were 0.4 off and the worst 1.7."}, "notes": ["Charges from +1 to −1 were calculated, in a supercell of 48 atoms whose images lie 12.6 Å apart. There, at one mean-value k-point, away from Γ, VASP relaxed 13 defect structures with PBEsol, and then, with r²SCAN+rVV10, the best at each charge that the defect held. A relaxation stops, often at its first step in the second functional, once it is predicted to gain under 4 meV more in the first or 8 meV in the second, and that gain is counted. One that runs out of steps may have up to 50 meV left. The size correction (after Kumagai and Oba) uses a static permittivity of 5 to 32 by axis. Of two sites it is on the one that is lowest at a charge of +1, by 0.05 eV in PBEsol. Its other charges were started only there, and on another site its levels may differ.", "VASP then ran DD-RSH-CAM on four of the defect's structures and on the perfect cell, with the atoms held. Those are the states that were stable in r²SCAN or might become so, and the hybrid hasn't tested any other charge. The valence-band top is the perfect cell's highest level, moved by r²SCAN's step from its k-point to the true top, and the gap of 2.7 eV is DD-RSH-CAM's by our DFT code. These values leave out spin–orbit coupling, which narrows the ground state's gap by 0.05 eV. DD-RSH-CAM's share of exact exchange falls from 100% at short range to 18% at long range, which is the inverse of the crystal's electronic permittivity, and is half way between at 0.4 Å.", "Only the nearest neighbours are listed, so longer bonds may be left out.", "The remaining notes are on the crystal's structure and ground state.", "The gap in r²SCAN+rVV10 is typically 20 to 30% too narrow, by our tests."], "caution": "Some of these results are doubtful; see the notes after them.", "structure": {"cell": {"a": 6.63, "b": 6.794, "c": 7.117, "alpha": 113.72, "beta": 106.92, "gamma": 93.58}, "sites": [["Rb", "1a", 0, 0, 0], ["Rb", "1a", 0.3137, 0.7146, 0.4805], ["Sb", "1a", 0.5668, 0.44, 0.9929], ["Sb", "1a", 0.7319, 0.2567, 0.4662], ["Se", "1a", 0.3674, 0.2346, 0.5242], ["Se", "1a", 0.8017, 0.6285, 0.4579], ["Se", "1a", 0.9313, 0.4637, 0.9297], ["S", "1a", 0.5105, 0.0928, 0.0101]], "relaxed_in": "r²SCAN+rVV10", "starting_structure": "a calculated one from the Open Quantum Materials Database"}, "values": {"host_band_gap_eV": 2.66, "stable_charges": [1, -1], "transition_levels": [{"charges": "+1/-1", "above_valence_band_eV": 1.48, "below_conduction_band_eV": 1.18}]}, "ground_state": {"method": "r²SCAN+rVV10", "program": "our DFT code", "energy_above_hull_meV_per_atom": 21, "magnetic_order": "none"}, "notes_on_the_results": {"notes": ["As the Fermi level rises through the gap, the defect's charge goes from +1 to −1. (+1/−1) lies 1.48 eV above the valence-band top and 1.18 eV below the conduction-band bottom. It takes more than one electron at once (negative U), and there the charge 0 lies 0.17 eV higher.", "Counting from the valence-band top, the study from r²SCAN+rVV10's energies, in HSE06's gap of 2.1 eV, has (+1/−1) at 0.96 eV. That puts (+1/−1) 1.19 eV below HSE06's conduction-band bottom.", "At a charge of +1, it has 1 S at 2.35 Å and 3 Se at 2.52 to 2.84 Å, where Sb had 1 S at 2.42 Å and 3 Se at 2.59 to 2.89 Å. At a charge of −1, it has 2 Se at 2.57 to 2.62 Å, where Sb had 1 S at 2.42 Å and 3 Se at 2.59 to 2.89 Å (of which 1 Se is now 3.13 Å away and 1 S is now 3.85 Å away), and lies 0.4 Å off the site, and one S atom has moved 1.5 Å away from the defect's site.", "At a charge of −1, DD-RSH-CAM leaves a force of 0.8 eV/Å, net of any in the perfect cell, on an atom, so that state might gain up to some tenths of an eV by relaxing."]}, "run_times": {"this_property": ["Our DFT code, r²SCAN DFPT permittivity and Born charges with their ground state (8 atoms, 4×4×4 k-mesh, further k-points of its own for the field's response): 71 s on 16 vCPUs (Intel Xeon).", "Our DFT code, RPA@r²SCAN dielectric matrix at one q-point with its ground state (8 atoms, 2 k-points, 1,146 empty bands, 150 eV screening cutoff): 22 s on 16 vCPUs (Intel Xeon).", "Our DFT code, DD-RSH-CAM single point (8 atoms, 48 k-points): 3.9 min on 16 vCPUs (Intel Xeon).", "Our DFT code, DD-RSH-CAM's screened stand-in single point with band energies (8 atoms, 48 k-points, bands at 3 k-points): 4.2 min on 16 vCPUs (Intel Xeon).", "Our DFT code, r²SCAN single point (8 atoms, 36 k-points): 9 s on 4 vCPUs (Intel Xeon).", "Our DFT code, r²SCAN single point (8 atoms, 150 k-points): 10 s on 16 vCPUs (Intel Xeon).", "Our DFT code, r²SCAN single point with band energies (8 atoms, 36 k-points, bands at 155 k-points): 17 s on 16 vCPUs (Intel Xeon).", "Our DFT code, r²SCAN single point with band energies, 4 runs (8 atoms): from 15 s (36 k-points, bands at 15 k-points) to 26 s (36 k-points, bands at 80 k-points) on 4 vCPUs (Intel Xeon), summing to 81 s.", "Our DFT code, HSE06 single point with band energies (8 atoms, 48 k-points, bands at 3 k-points): 3.4 min on 16 vCPUs (Intel Xeon).", "Our DFT code, r²SCAN DFPT Γ-point phonons, permittivity and Born charges with their ground state (8 atoms, 4×4×4 k-mesh, further k-points of its own for the field's response): 54 s on 16 vCPUs (AMD EPYC).", "pydefect, finite-size charge corrections, 22 runs: 1 to 3 s each on 4 vCPUs, summing to 37 s.", "Its runs, timed or not, include those on the perfect crystal, and the semilocal search for the defect's structures."]}}